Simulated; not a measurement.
{"formula": "Cr2PdAu8", "space_group": "Immm", "property": "altermagnetism and spin splitting", "method": {"name": "r²SCAN", "program": "dft", "known_error": "Its classing of a given order agreed with a second analysis for all 137 antiferromagnets in our tests, so it is as sure as the calculated order and structure."}, "notes": ["The values leave out spin–orbit coupling.", "The remaining notes are on the crystal's structure and ground state.", "r²SCAN puts the magnetic metals Cr, Fe and Co too low in energy beside many of their compounds, so one that has been made can seem unstable, most of all where that element is among its competing phases.", "r²SCAN can give a metal moments that are too large, or that the real one lacks, and can choose the wrong order."], "structure": {"cell": {"a": 4.436, "b": 6.9, "c": 12.548}, "sites": [["Cr", "4i", 0, 0, 0.3069], ["Pd", "2a", 0, 0, 0], ["Au", "4h", 0, 0.2063, 0.5], ["Au", "4j", 0.5, 0, 0.1585], ["Au", "8l", 0, 0.2851, 0.1486]], "relaxed_in": "r²SCAN", "starting_structure": "a calculated one from the Alexandria database"}, "values": {"is_altermagnet": false, "largest_spin_moment_within_a_sphere_μB": 3.67}, "ground_state": {"method": "r²SCAN", "program": "dft", "energy_above_hull_meV_per_atom": 73, "magnetic_order": "antiferromagnetic"}, "notes_on_the_results": {"notes": ["In the calculated order, spins are parallel out to 4.44 Å, and opposed in all of the Cr–Cr pairs at 4.85 Å and in all at 6.57 Å. The real crystal's pattern can be another.", "It isn't an altermagnet, since a translation takes one spin's atoms to the other's, which makes the two spins' bands the same at every k-point. None of the orders that were searched is one."]}}